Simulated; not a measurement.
{"formula": "AgBi2NbO6", "space_group": "P2_1/c", "property": "Bader charges", "method": {"name": "r²SCAN, with Bader's analysis of the density", "program": "our DFT code", "known_error": "In our tests on over 100 crystals, our DFT code's and VASP's mean charges of an element differed by 0.01 e in the median, and by about 0.3 e at most, in perchlorates, where our DFT code's match a calculation with all the electrons."}, "notes": ["A Bader charge is not an oxidation state: in a salt it's usually smaller, and in an alloy it also counts how the atoms share the space.", "Our own script averages the atoms' charges, and gives any maximum of the density on a bond between two like atoms of a non-metal or metalloid to those atoms.", "The values leave out spin–orbit coupling.", "The remaining notes are on the crystal's structure and ground state.", "r²SCAN puts Cu's and Ag's filled d levels too high, so such a compound's gap is typically 0.8 to 1.5 eV too narrow, and can close.", "With spin–orbit coupling a gap in r²SCAN is usually too narrow, so it needn't be nearer the real one than the gap without."], "caution": "The crystal's structure or ground state is in some doubt; see the notes after the results.", "structure": {"cell": {"a": 5.741, "b": 5.247, "c": 11.189, "beta": 119.11}, "sites": [["Ag", "2a", 0, 0, 0], ["Bi", "4e", 0.2074, 0.047, 0.7185], ["Nb", "2d", 0.5, 0, 0.5], ["O", "4e", 0.1566, 0.1959, 0.4229], ["O", "4e", 0.3021, 0.7653, 0.8663], ["O", "4e", 0.4175, 0.6733, 0.1371]], "relaxed_in": "r²SCAN", "starting_structure": "a calculated one from the Alexandria database"}, "values": {"mean_charges_e": {"Ag": 0.63, "Bi": 1.95, "Nb": 2.87, "O": -1.23}, "mean_basin_volumes_Å3": {"Ag": 19.7, "Bi": 18.4, "Nb": 9.0, "O": 13.6}}, "ground_state": {"method": "r²SCAN", "program": "our DFT code", "energy_above_hull_meV_per_atom": 51, "magnetic_order": "none"}, "notes_on_the_results": {"notes": ["The remaining notes are on the crystal's structure and ground state.", "The crystal's relaxation moved far from the starting structure."]}, "run_times": {"this_property": ["Our DFT code, r²SCAN single point with Bader charges (20 atoms, 128 k-points): 14 s on 16 vCPUs (AMD EPYC)."]}}